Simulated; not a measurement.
{"reaction": "[Cu(H₃SiO₄)(H₂O)₅]⁺ + e⁻ ⇌ [Cu(H₃SiO₄)(H₂O)] + 4 H₂O", "what": "Reduction of Cu(II) with 1 × silicate, at a net charge of +1, to Cu(I), with no proton", "ligand": {"name": "silicate", "as_a_neutral_molecule": "H₄SiO₄", "SMILES_without_its_movable_protons,_and_with_its_donors_numbered": "[O-:1][Si]([O-:2])([O-:3])[O-:4]"}, "about": "An equilibrium in water at 25 °C and infinite dilution, of the sort that decides what wet etches, cleans and polishes dissolve and keep in solution. A complex here has one central atom, and is given in its lowest form found, with whatever number of bound waters that has. Ions and ligands are crossed to fill series, so many of these species would really precipitate, polymerise or react further, or form too slowly to be seen, and none of that is considered.", "series": ["Reduction of M(II) with 1 × silicate, at a net charge of +1, to M(I), with no proton", "Reduction of Cu(II) with 1 × L, at a net charge of +1, to Cu(I), with no proton", "Reduction of Cu(II) with n × silicate, at a net charge of +2 − n, to Cu(I), with no proton", "Reduction of Cu(II) with 1 × silicate, at a net charge of q, to Cu(I), with no proton"], "method": {"solvent": "There are two models of the water, both inside a continuum. The fuller one gives each solute 12 explicit outer waters, beyond any that are bound to its centre. The other has no outer waters. The continuum has no hydrogen bonds, and hydrates small or highly charged ions too weakly, so without outer waters a reaction that neutralises charge is often too favourable by many powers of ten.", "structures": "The learned potential OrbMol-v2, with a cheap continuum and corrections from DFT, searched the number of bound waters, the donors, the protons' places, the shape and the conformation. The lowest forms were then relaxed in B3LYP-D4 by PySCF, in C-PCM water with SMD's radii, with def2-SVP on H to F, def2-TZVP on heavier atoms (less the main groups' f functions), and diffuse functions on N, chalcogens and halogens. They were ranked by their free energy in ωB97M-V, the main method, less 8 kJ/mol for each bound water, which is our estimate of its gain from outer waters. The lowest was given outer waters, as were any close second and any likely form with one or two more bound waters, which may last only among outer ones. The lowest of those was then taken, by that method and the potential's vibrations, or by DFT's own where those were in doubt. It's used in every method. The model with no outer waters uses the form from which that cluster was begun, which needn't be its own lowest. Except under its clusters, a species is described below as it is with no outer waters.", "outer_waters": "The learned potential searched about 250 arrangements of the outer waters on that form, and B3LYP-D4 relaxed the whole of the likeliest cluster in which the solute keeps its protons and ligands. Its vibrations are from one-sided differences of DFT's forces, less the potential's estimate of their anharmonic error. A solute X has the chemical potential of X(H₂O)₁₂, less that of (H₂O)₁₂ at a twelfth of the liquid's concentration. One minimum so stands for the liquid's many arrangements. Bound waters may come off as it relaxes, which leaves more than 12 outer ones, and those further ones are subtracted at water's own chemical potential. The solute's conformation isn't searched again among the waters, so it may keep an inner hydrogen bond that they would really open. A free ligand, or an ion with only water's ligands, usually has the mean of two or three independent searches. Any CCSD(T) value with outer waters is ωB97M-V's, plus what CCSD(T) changes in the reaction without them, in which each proton is for this counted as H₃O⁺ less H₂O. There is none if a species has another form among the waters.", "free_energies": "All methods share the terms for nuclear motion: a rigid rotor with B3LYP-D4's unscaled harmonic vibrations, from differences of its forces, with Grimme's free-rotor entropy for modes under about 100 cm⁻¹. Small imaginary wavenumbers, which waters' nearly free turns often give, count as real. The terms include the spin's multiplicity and the symmetry number, which for a complex and its clusters is that of its donors on the nearest ideal polyhedron, halved if it's chiral and its ligand isn't. A linear complex has the whole molecule's, if that is larger. Other forms, conformers and orbital degeneracy aren't counted. Solutes are at 1 mol/L, and water is the pure liquid.", "energies": "Final energies are single points by PySCF, in the def2-TZVPD basis with density fitting, in SMD's continuum of water at 25 °C, with SMD18's radii for Br and I and at least 2 Å for each metal. Elements past Kr have def2's scalar-relativistic core potentials, and there is no other relativity, no spin–orbit coupling and no counterpoise correction. The second continuum is C-PCM, with 1.2 times the van der Waals radii (1.32 Å for H, and at least 2.4 Å for metals) and no surface tensions. The values in a vacuum are on the same structures. There most ions with two or more negative charges don't bind their last electrons, which only the basis holds in. Open shells are unrestricted. Several fillings of the centre's open shell were tried where its levels lie close.", "water": "With outer waters, a water molecule's chemical potential is the step from (H₂O)₁₂ to (H₂O)₁₃, by the means of about 16 searches of each. Without them, it's that of one molecule in the continuum, at 55.34 mol/L.", "protons": "With outer waters, the proton's chemical potential is calculated, as the step from (H₂O)₁₂ to H⁺(H₂O)₁₂. Without them it isn't calculated: its hydration free energy is −1112.5 kJ/mol, which Tissandier and colleagues derived from measurements (as given by Kelly, Cramer and Truhlar, J. Phys. Chem. B 111, 408).", "electrons": "The electron is at the standard hydrogen electrode, with H₂ gas at 1 bar calculated in the same method.", "properties": "Charges, spins and Wiberg's bond orders are of ωB97M-V's orbitals in SMD, in intrinsic atomic orbitals that are built on the free atoms' Hartree–Fock orbitals. The frontier levels are that calculation's too, where the lowest empty one is often a diffuse state, and the dipole is about the centre of mass.", "tests": "Of 464 species that were searched again with twice the starts, 13 came out over 14 kJ/mol lower with outer waters, which is 2.5 powers of ten in a constant, and 13 as much higher. The largest fall was 25 kJ/mol. Of 925 searches of outer waters on ions that had several, 1 ended over 25 kJ/mol above their middle one, or the lower of two. Such a stray is left out, but wouldn't be noticed in a complex with a ligand, which nearly always has only one. In 189 reactions with no outer waters, ωB97M-V/def2-QZVPPD was 2.9 kJ/mol from the main method on average (4.2% of their free energies' mean size). In 189 reactions with no outer waters, ωB97M-V by Psi4 was 0.9 kJ/mol from the main method on average (1.3% of their free energies' mean size).", "runs": "The runs below include those on rival forms, whose warnings needn't apply to the forms that are used."}, "results": [{"model": "with 12 outer waters", "equation": "[Cu(H₃SiO₄)(H₂O)₅]⁺ + e⁻ ⇌ [Cu(H₃SiO₄)(H₂O)] + 4 H₂O", "known_error": "Against 76 potentials that were measured, or follow from measured constants, ωB97M-V's values with 12 outer waters were 0.20 V off on average (34% of their mean size), with a mean error of +0.12. The other methods' average misses were: PBE0-D3(BJ) 0.19, r²SCAN-D4 0.31, CCSD(T) 0.08 (on 12). Between like-charged cases that differ only in the ion or the ligand, the 104 changes were off by 35% of their measured mean size, and 96% of the 83 of 0.2 V or more had the right sign. Within one oxidation state, the 46 changes were off by 14% of their measured mean size, and 100% of the 35 of 0.2 V or more had the right sign. The check of ωB97M-V, whose marks were 0.3 V, 50% and 85%, was passed. For the 4 with this case's charges, the mean error was +0.19. For the 12 with this ion, the mean error was −0.09, with a standard deviation of 0.09. Too few have this ligand to give an error for those.", "scatter": "Independent searches of one solute's outer waters scatter by about 6 kJ/mol, which here is a standard deviation of about 0.08 in the value.", "standard potential against the hydrogen electrode, in V": {"ωB97M-V": 0.01, "PBE0-D3(BJ)": 0.26, "r²SCAN-D4": -0.07}, "agreement": "The 3 methods differ in sign, and span 0.33. They share the structures and the model of the water, whose errors aren't in that spread."}, {"model": "with no outer waters", "equation": "[Cu(H₃SiO₄)(H₂O)₅]⁺ + e⁻ ⇌ [Cu(H₃SiO₄)(H₂O)] + 4 H₂O", "known_error": "Against 76 potentials that were measured, or follow from measured constants, ωB97M-V's values with no outer waters were 0.47 V off on average (83% of their mean size), with a mean error of +0.43. The other methods' average misses were: PBE0-D3(BJ) 0.36, r²SCAN-D4 0.27, LC-ωPBE-D3(BJ) 0.44, CCSD(T) 0.29 (on 12). Between like-charged cases that differ only in the ion or the ligand, the 104 changes were off by 29% of their measured mean size, and 99% of the 83 of 0.2 V or more had the right sign. Within one oxidation state, the 46 changes were off by 18% of their measured mean size, and 100% of the 35 of 0.2 V or more had the right sign. The check of ωB97M-V, whose marks were 0.3 V, 50% and 85%, was missed. For the 4 with this case's charges, the mean error was +0.48. For the 12 with this ion, the mean error was +0.38, with a standard deviation of 0.18. Too few have this ligand to give an error for those.", "standard potential against the hydrogen electrode, in V": {"ωB97M-V": 0.7, "PBE0-D3(BJ)": 0.52, "r²SCAN-D4": 0.27, "LC-ωPBE-D3(BJ)": 0.83}, "agreement": "The 4 methods agree in sign, and span 0.56, or 80% of ωB97M-V's value. They share the structures and the model of the water, whose errors aren't in that spread.", "in_another_continuum": {"ωB97M-V in C-PCM": 0.62}}], "free_energy's_parts_kJ_per_mol, with H₂ as the reductant": {"ωB97M-V energy in a vacuum": 1108.1, "ωB97M-V SMD solvation": 81.7, "the protons' cited hydration": -1112.5, "B3LYP-D4 nuclear motion, with spin and symmetry": -144.5, "total with no outer waters": -67.2, "ωB97M-V change to the model with outer waters": 65.8, "total with 12 outer waters": -1.4}, "species": [{"species": "[Cu(H₃SiO₄)(H₂O)₅]⁺", "spin": "doublet", "spins_tried": ["doublet"], "ωB97M-V_⟨S²⟩": 0.751, "coordination_number": 6, "shape": "octahedral", "opposite_each_other": ["H₂O and H₂O", "H₂O and H₂O", "H₂O and O of H₃SiO₄"], "bonds_to_the_centre": [{"donor": "O of H₃SiO₄", "B3LYP-D4_lengths_Å": [1.913], "ωB97M-V_bond_orders": [0.28]}, {"donor": "H₂O", "B3LYP-D4_lengths_Å": [2.031, 2.074, 2.085, 2.361, 2.398], "ωB97M-V_bond_orders": [0.17, 0.16, 0.15, 0.07, 0.07]}], "ωB97M-V_charges_e": {"Cu": 1.45, "H₃SiO₄": -0.71, "H₂O, on average": 0.05}, "ωB97M-V_spin_on_the_centre": 0.79, "the_ligands'_movable_protons_are_on": {"O": 3}, "most_positive_proton": {"on": "O", "ωB97M-V_charge_e": 0.439, "B3LYP-D4_bond_length_Å": 0.972}, "ωB97M-V_levels_eV": {"highest filled": -10.645, "lowest empty": -0.56}, "ωB97M-V_dipole_D": 11.2, "ωB97M-V_SMD_solvation_energy_kJ_per_mol": -353.0, "B3LYP-D4_zero_point_energy_kJ_per_mol": 446.7, "symmetry_number": 4, "searched": {"relaxations by the learned potential": 660, "constitutions ranked by DFT": 50, "forms that DFT began to relax": 10}, "other_forms": [{"form": "[Cu(H₃SiO₄)(H₂O)₃]⁺", "spin": "doublet", "shape": "square planar", "donors": {"O of H₃SiO₄": 1, "H₂O": 3}, "the_ligands'_movable_protons_are_on": {"O": 3}, "free_energy_above_it_with_no_outer_waters_kJ_per_mol": {"ωB97M-V": 5.7, "PBE0-D3(BJ)": 0.1, "r²SCAN-D4": 6.9, "LC-ωPBE-D3(BJ)": -5.6}}], "B3LYP-D4_harmonic_wavenumbers_cm⁻¹": "39 43 58 71 74 89 99 105 118 123 131 147 155 168 172 184 194 223 231 253 270 292 293 300 331 337 344 361 371 376 385 400 409 465 493 516 591 610 644 699 762 797 824 840 867 893 919 1041 1562 1571 1576 1594 1598 3392 3545 3736 3744 3765 3790 3803 3806 3808 3809 3815 3821 3844", "B3LYP-D4_atoms_Å": "Cu 0.000 0.000 0.000; O 0.005 -0.037 -1.913; Si 0.783 -1.067 -2.836; O 0.244 -2.588 -2.427; O 2.408 -0.948 -2.542; O 0.618 -0.829 -4.454; O 2.362 -0.366 0.194; O -2.329 0.359 0.150; O 0.247 2.069 -0.068; O -0.348 -2.039 0.160; O 0.045 0.149 2.025; H 0.657 -3.374 -2.817; H 3.026 -1.535 -3.002; H -0.252 -0.978 -4.855; H 2.617 -0.549 -0.736; H 2.810 0.463 0.417; H -2.806 -0.388 0.543; H -2.583 1.124 0.691; H 0.834 2.418 0.622; H 0.652 2.327 -0.913; H 0.242 -2.464 0.802; H -0.159 -2.468 -0.711; H 0.784 -0.350 2.413; H -0.756 -0.207 2.445", "its_clusters_with_outer_waters": [{"hydrogen_bonds_given_to_the_outer_waters": 11, "hydrogen_bonds_taken_from_them": 7, "ωB97M-V_charge_on_them_e": 0.38, "B3LYP-D4_bonds_to_the_centre_Å": {"O of H₃SiO₄": [1.927], "H₂O": [2.035, 2.046, 2.072, 2.45, 2.522]}, "ωB97M-V_chemical_potential_less_that_with_no_outer_waters_kJ_per_mol": -29.1}], "the_first_cluster's_B3LYP-D4_atoms_Å": "Cu 0.000 0.000 0.000; O -0.572 0.113 -1.837; Si -0.269 -0.918 -3.020; O -0.707 -2.420 -2.488; O 1.318 -0.988 -3.442; O -1.116 -0.538 -4.387; O 2.359 -0.502 -0.736; O -2.347 0.039 0.702; O 0.213 2.034 0.068; O -0.254 -2.053 0.118; O 0.730 -0.081 1.897; H -0.678 -3.200 -3.111; H 1.721 -0.108 -3.678; H -2.063 -0.295 -4.236; H 2.237 -0.754 -1.671; H 2.900 0.319 -0.741; H -2.776 -0.495 -0.010; H -2.608 0.973 0.558; H 0.947 2.290 0.688; H 0.432 2.428 -0.815; H 0.561 -2.469 0.468; H -0.401 -2.421 -0.787; H 1.315 -0.872 1.963; H -0.033 -0.236 2.525; O 0.558 3.099 -2.422; H -0.401 2.965 -2.612; H 0.708 4.055 -2.472; O 2.268 2.317 1.783; H 1.962 1.434 2.069; H 2.939 2.142 1.089; O 3.793 1.853 -0.532; H 4.761 1.802 -0.582; H 3.543 2.539 -1.171; O -0.632 -4.392 -4.293; H -1.387 -4.995 -4.226; H -0.809 -3.840 -5.096; O -3.609 0.233 -3.531; H -3.259 1.087 -3.174; H -4.372 0.454 -4.086; O 2.265 -2.267 1.290; H 3.018 -2.782 1.615; H 2.582 -1.731 0.524; O -2.069 2.194 -2.443; H -1.521 1.397 -2.174; H -2.382 2.558 -1.590; O -1.532 -0.538 3.218; H -2.009 -0.354 2.371; H -1.838 0.138 3.841; O -2.442 2.787 0.283; H -2.728 3.506 0.866; H -1.465 2.721 0.378; O -0.992 -2.556 -6.301; H -1.829 -2.612 -6.785; H -1.091 -1.780 -5.702; O -3.382 -1.549 -1.346; H -2.588 -2.024 -1.652; H -3.600 -0.949 -2.092; O 2.297 1.491 -3.870; H 3.143 1.553 -3.401; H 1.688 2.089 -3.373"}, {"species": "[Cu(H₃SiO₄)(H₂O)]", "spin": "singlet", "coordination_number": 2, "shape": "linear", "opposite_each_other": ["H₂O and O of H₃SiO₄"], "bonds_to_the_centre": [{"donor": "O of H₃SiO₄", "B3LYP-D4_lengths_Å": [1.835], "ωB97M-V_bond_orders": [0.28]}, {"donor": "H₂O", "B3LYP-D4_lengths_Å": [1.921], "ωB97M-V_bond_orders": [0.2]}], "ωB97M-V_charges_e": {"Cu": 0.73, "H₃SiO₄": -0.84, "H₂O": 0.11}, "the_ligands'_movable_protons_are_on": {"O": 3}, "most_positive_proton": {"on": "O", "ωB97M-V_charge_e": 0.446, "B3LYP-D4_bond_length_Å": 0.973}, "ωB97M-V_levels_eV": {"highest filled": -9.169, "lowest empty": 0.444}, "ωB97M-V_dipole_D": 14.31, "ωB97M-V_SMD_solvation_energy_kJ_per_mol": -148.1, "B3LYP-D4_zero_point_energy_kJ_per_mol": 186.8, "symmetry_number": 1, "searched": {"relaxations by the learned potential": 660, "constitutions ranked by DFT": 29, "forms that DFT began to relax": 15}, "other_forms": [{"form": "[Cu(H₃SiO₄)(H₂O)₂]", "spin": "singlet", "shape": "T-shaped", "donors": {"OH of H₃SiO₄": 1, "H₂O": 2}, "the_ligands'_movable_protons_are_on": {"O, bound to the centre": 1, "O": 2}, "free_energy_above_it_with_no_outer_waters_kJ_per_mol": {"ωB97M-V": 36.5, "PBE0-D3(BJ)": 33.1, "r²SCAN-D4": 31.2, "LC-ωPBE-D3(BJ)": 38.1}}], "B3LYP-D4_harmonic_wavenumbers_cm⁻¹": "30i 36 56 93 127 132 194 237 264 277 338 373 389 418 469 528 648 774 786 804 851 888 919 1022 1584 3734 3799 3813 3823 3824", "B3LYP-D4_atoms_Å": "Cu 0.000 0.000 0.000; O 0.821 0.082 -1.639; Si 2.348 0.304 -2.033; O 3.368 -0.729 -1.228; O 2.565 0.173 -3.667; O 2.978 1.806 -1.763; O -0.881 -0.045 1.707; H -1.853 -0.013 1.672; H 3.004 -1.590 -0.975; H 2.021 -0.479 -4.130; H 3.137 2.060 -0.843; H -0.664 -0.814 2.263", "forms_compared_with_outer_waters": {"about": "Each is from its own search, and as DFT left it. Their free energies are by ωB97M-V and the learned potential's vibrations, and are unsure by about 10 kJ/mol. ", "forms": [{"form": "[Cu(H₃SiO₄)(H₂O)]", "spin": "singlet", "shape": "linear", "donors": {"O of H₃SiO₄": 1, "H₂O": 1}, "the_ligands'_movable_protons_are_on": {"O": 3}, "free_energy_kJ_per_mol": 0}, {"form": "[Cu(H₃SiO₄)(H₂O)₂]", "spin": "singlet", "shape": "T-shaped", "donors": {"O of H₃SiO₄": 1, "H₂O": 2}, "the_ligands'_movable_protons_are_on": {"O": 3}, "free_energy_kJ_per_mol": 4}]}, "its_clusters_with_outer_waters": [{"hydrogen_bonds_given_to_the_outer_waters": 4, "hydrogen_bonds_taken_from_them": 5, "ωB97M-V_charge_on_them_e": 0.05, "B3LYP-D4_bonds_to_the_centre_Å": {"O of H₃SiO₄": [1.861], "H₂O": [1.907]}, "ωB97M-V_chemical_potential_less_that_with_no_outer_waters_kJ_per_mol": -6.5}], "the_first_cluster's_B3LYP-D4_atoms_Å": "Cu 0.000 0.000 0.000; O 1.292 0.193 -1.325; Si 2.857 0.432 -0.986; O 3.425 -0.717 0.055; O 3.735 0.411 -2.374; O 3.174 1.873 -0.271; O -1.243 -0.191 1.433; H -2.019 -0.739 1.233; H 3.238 -1.660 -0.200; H 3.253 0.202 -3.221; H 2.682 2.084 0.568; H -0.779 -0.618 2.226; O 0.369 1.483 -3.486; H 0.630 1.022 -2.642; H -0.561 1.253 -3.635; O 2.834 -3.216 -0.827; H 2.322 -3.722 -0.178; H 2.190 -2.988 -1.539; O 1.178 -2.138 -2.768; H 0.285 -2.492 -2.892; H 1.067 -1.307 -2.238; O 2.569 -0.200 2.700; H 2.888 -0.480 1.813; H 2.350 0.750 2.578; O 2.889 6.133 0.294; H 2.072 6.620 0.108; H 2.962 5.460 -0.436; O 2.768 4.827 2.684; H 2.203 5.343 3.279; H 2.790 5.338 1.833; O 1.842 2.402 1.999; H 0.887 2.465 1.843; H 2.131 3.305 2.307; O 3.167 4.266 -1.655; H 3.190 3.398 -1.192; H 2.354 4.232 -2.214; O 0.892 4.157 -3.232; H 0.140 4.565 -2.776; H 0.651 3.201 -3.318; O 0.150 -1.172 3.408; H 0.176 -2.141 3.423; H 1.070 -0.885 3.151; O 2.304 -0.236 -4.573; H 1.930 -1.056 -4.187; H 1.588 0.421 -4.421; O 5.884 -1.356 -2.506; H 6.563 -0.917 -3.040; H 5.150 -0.704 -2.454"}], "run_times": ["a search by a learned potential (OrbMol-v2, with a cheap continuum), with single points by B3LYP-D4 in C-PCM water in PySCF, 2 runs (21 to 24 atoms): 164 to 394 s each on 16 vCPUs (AMD EPYC).", "relaxation of the likeliest forms by B3LYP-D4 in C-PCM water, in PySCF (24 atoms): 946 s on 16 vCPUs (AMD EPYC).", "a search by a learned potential (OrbMol-v2, with a cheap continuum), with single points and forces by B3LYP-D4 in C-PCM water in PySCF, 4 runs (18 to 24 atoms): 192 to 482 s each on 16 vCPUs (AMD EPYC).", "relaxation of the likeliest forms by B3LYP-D4 in C-PCM water, in PySCF, 3 runs (18 to 21 atoms): 156 to 769 s each on 8 vCPUs (AMD EPYC).", "a search by a learned potential (OrbMol-v2, with a cheap continuum), with single points by B3LYP-D4 in C-PCM water in PySCF (3 atoms): 18 s on 8 vCPUs (AMD EPYC).", "relaxation of the likeliest forms by B3LYP-D4 in C-PCM water, in PySCF (3 atoms): 17 s on 4 vCPUs (AMD EPYC).", "vibrations by B3LYP-D4 in C-PCM water, in PySCF, 2 runs (2 to 3 atoms): 5 to 7 s each on 4 vCPUs (AMD EPYC).", "def2-TZVPD single points in PySCF, in four functionals in SMD water, and in ωB97M-V also in C-PCM and a vacuum, 11 runs (2 to 24 atoms): 5 to 1,374 s each on 4 vCPUs (AMD EPYC, Intel Xeon).", "vibrations by B3LYP-D4 in C-PCM water, in PySCF, 4 runs (12 to 24 atoms): 96 to 1,274 s each on 16 vCPUs (AMD EPYC, Intel Xeon).", "a search of outer waters by a learned potential (OrbMol-v2, with a cheap continuum), 3 runs (48 to 60 atoms): 451 to 800 s each on 32 vCPUs (AMD EPYC, Intel Xeon).", "relaxation with outer waters by B3LYP-D4 in C-PCM water, in PySCF (60 atoms): 1,463 s on 32 vCPUs (AMD EPYC).", "vibrations with outer waters by B3LYP-D4 in C-PCM water, in PySCF, 7 runs (48 to 60 atoms): 1,381 to 2,673 s each on 32 vCPUs (AMD EPYC, Intel Xeon).", "def2-TZVPD single points in PySCF, in three functionals in SMD water (60 atoms): 1,463 s on 32 vCPUs (AMD EPYC).", "a search for forms with more bound waters by a learned potential (OrbMol-v2, with a cheap continuum), with single points by B3LYP-D4 in C-PCM water in PySCF (18 atoms): 59 s on 8 vCPUs (AMD EPYC).", "relaxation with outer waters by B3LYP-D4 in C-PCM water, in PySCF, 2 runs (48 to 51 atoms): 599 to 740 s each on 16 vCPUs (AMD EPYC, Intel Xeon).", "def2-TZVPD single points in PySCF, in three functionals in SMD water, 2 runs (48 to 51 atoms): 910 to 1,059 s each on 16 vCPUs (AMD EPYC).", "relaxation by B3LYP-D4 in C-PCM water, in PySCF (2 atoms): 17 s on 4 vCPUs (AMD EPYC)."]}